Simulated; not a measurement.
{"formula": "LiSmEuS3", "space_group": "C2/m", "property": "relaxed structure and formation energy", "method": {"name": "r²SCAN", "program": "our DFT code", "known_error": "On compounds of trivalent lanthanides with 4f in the core in our tests, it missed measured volumes by 1.5% and five formation enthalpies by 0.1 eV per atom on average. Its competing phases and elements may have used any of our builds. Put on one zero, their energies agreed within 0.13 meV per atom in nine of ten, but about one magnetic run in fifty ended in another state."}, "notes": ["A learned potential took the relaxation's first steps, and DFT finished it. No distortion of lower symmetry was looked for, except any that an order of spins or orbitals brings, so the crystal may be unstable against one.", "The hull is built from a list of measured and predicted phases of these elements, in the same method. Most of those were relaxed by a learned potential and then loosely by DFT, which in a few left the potential's cell as it was.", "A label such as S1 counts that element's sites, in the structure's order.", "Our list of phases has no other structure of this formula, so none was compared.", "Sm is calculated as trivalent, with its 4f electrons held in the core, so their moment and levels are left out. Its PAW file is pslibrary's, regenerated with an added f projector that was set by agreement with VASP.", "r²SCAN can choose the wrong magnetic order in a metal."], "caution": "Some of these results are doubtful; see the notes after them.", "values": {"formation_energy_eV_per_atom": -2.205, "energy_above_hull_meV_per_atom": 0, "band_gap_eV": 0.0, "states_at_fermi_level_per_eV_per_atom": 0.28, "unenhanced_sommerfeld_coefficient_mJ_per_K2_per_mol_of_atoms": 0.67, "density_g_per_cm3": 4.97, "volume_Å3_per_atom": 22.57, "magnetic_order_without_the_4f_moments_of_Sm": "antiferromagnetic", "kind_of_order_is_decided_in_this_method": false, "net_moment_without_the_4f_moments_of_Sm_μB_per_formula_unit": 0.0, "dimensions_of_bonding": 3, "is_polar": false, "nearest_neighbours_Å": {"Li–S": 2.48, "Sm–S": 2.75, "Eu–S": 2.97}, "neighbours": {"Li": "5 S at 2.48 to 2.99 Å [distorted LiS₅ trigonal bipyramid]", "Sm": "6 S at 2.75 to 2.82 Å [SmS₆ octahedron, angles 87 to 95°]", "Eu": "7 S at 2.97 to 3.16 Å", "S1": "2 Li at 2.48 Å (180° apart) and 4 Eu at 2.97 Å", "S2": "4 Li at 2.58 Å and 2 Sm at 2.76 Å", "S3": "1 Li at 2.70 Å, 3 Sm (1 at 2.80 and 2 at 2.82 Å) and 2 Eu at 3.02 Å", "S4": "2 Sm at 2.75 Å, 1 Li at 2.99 Å and 3 Eu (2 at 2.99 and 1 at 3.16 Å)"}, "shortest_distances_of_other_pairs_Å": {"Li–Li": 3.29, "Li–Sm": 3.77, "Li–Eu": 3.84, "Sm–Sm": 3.96, "Eu–Eu": 3.96}, "lowest_mixture_of_other_formulas": [{"formula": "LiSmS2", "space_group": "R-3m", "share_of_atoms": 0.667, "formation_energy_eV_per_atom": -2.078, "structure_is_from": "the Materials Project"}, {"formula": "EuS", "space_group": "Fm-3m", "share_of_atoms": 0.333, "formation_energy_eV_per_atom": -2.456, "structure_is_from": "the Materials Project"}], "energy_above_that_mixture_meV_per_atom": -1}, "structure": {"cell": {"a": 17.092, "b": 3.965, "c": 8.246, "beta": 104.23}, "sites": [["Li", "4i", -0.003, 0, 0.6978], ["Sm", "4i", 0.3334, 0, 0.4055], ["Eu", "4i", 0.3669, 0, 0.9335], ["S", "2a", 0, 0, 0], ["S", "2d", 0, 0.5, 0.5], ["S", "4i", 0.1653, 0, 0.3513], ["S", "4i", 0.1764, 0, 0.8306]], "relaxed_in": "r²SCAN", "before_relaxation": {"source": "a calculated one from the Open Quantum Materials Database", "space_group": "C2/m", "cell": {"a": 17.06, "b": 3.964, "c": 8.246, "beta": 104.57}, "sites": [["Li", "4i", 0.0031, 0, 0.7023], ["Sm", "4i", 0.3333, 0, 0.4058], ["Eu", "4i", 0.369, 0, 0.9339], ["S", "2a", 0, 0, 0], ["S", "2d", 0, 0.5, 0.5], ["S", "4i", 0.1648, 0, 0.3507], ["S", "4i", 0.1761, 0, 0.8303]]}}, "notes_on_the_results": {"notes": ["The states at the Fermi level are averaged over about 0.1 eV. Its bands overlap so little that this average may be what gives it most of them, so they and the Sommerfeld coefficient are only rough.", "Through its 5 S, Li shares edges with 1 Li, 4 Sm and 4 Eu, and corners with 5 Li (Li–S–Li 101 to 180°), 1 Sm and 1 Eu. Through its 6 S, Sm shares edges with 4 Li, 4 Sm and 4 Eu, and corners with 1 Li, 1 Sm (Sm–S–Sm 180°) and 4 Eu. Through its 7 S, Eu shares faces with 2 Eu, edges with 4 Li, 4 Sm and 3 Eu, and corners with 1 Li, 4 Sm and 2 Eu.", "The formation energy is relative to bcc Li, rhombohedral Sm, distorted bcc Eu (antiferromagnetic in r²SCAN) and orthorhombic S₈.", "Holding 4f in the core leaves false steps in formation energy from one lanthanide to the next. The energy above the hull mostly cancels these steps. r²SCAN can make the volume of a compound of divalent Eu 5% too small. A frozen 4f shell overstates the lanthanides' contraction.", "The magnetic order is undecided, since the lowest states are too close to rank with confidence.", "It has no gap, as the valence and conduction bands overlap, by at least 0.03 eV. r²SCAN puts europium's filled 4f states too high, which often closes a gap. In that functional the crystal's electrons nearly fill whole bands, so the real one may well be a semiconductor."]}, "run_times": {"relaxation_and_ground_state": ["The learned potential PET-OMat, first guess at the structure, which DFT may not use (12 atoms): 8 s on 4 vCPUs (AMD EPYC).", "Our DFT code, r²SCAN single point (12 atoms, 36 k-points, spin-polarised): 28 s on 4 vCPUs (Intel Xeon).", "Our DFT code, r²SCAN single point, 14 runs (spin-polarised): from 10 s (12 atoms, 192 k-points, light settings) to 67 s (24 atoms, 216 k-points) on 16 vCPUs, summing to 6.7 min.", "Our DFT code, r²SCAN relaxation (12 atoms, 160 k-points, spin-polarised, 6 steps): 40 s on 16 vCPUs (Intel Xeon).", "Our DFT code, r²SCAN single point with band energies, 2 runs (24 atoms, 216 k-points, spin-polarised): 24 s (bands at 17 k-points) and 38 s (bands at 131 k-points) on 16 vCPUs (AMD EPYC).", "Together these used 2.3 vCPU-hours."]}}